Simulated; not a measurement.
{"formula": "NaZr2(PO4)3", "space_group": "R-3c", "property": "infrared spectrum", "method": {"name": "r²SCAN, from the harmonic vibrations at Γ and the Born charges", "program": "dft", "known_error": "In our tests of r²SCAN on 200 measured infrared and Raman lines of 41 crystals, half of the frequencies were within 1.6% and nine in ten within 7%, soft ones worst, but no intensity was compared with a measurement."}, "notes": ["By symmetry, the optical modes are 8A1g + 17Eg, seen in Raman spectra alone; 9A2u + 18Eu, seen in infrared spectra alone; and 9A1u + 9A2g, seen in neither.", "Only a few kinds of bond are examined in naming a mode's motion, so it may also stretch others.", "The lines are at their harmonic, transverse frequencies. Stability away from Γ wasn't calculated. Intensities are areas, averaged over directions and for a mole of the formula as it's written. A relative one has the largest as 100, and is null where symmetry forbids the line. Brackets give the direction of the field that is absorbed. Only the main shares of the kinetic energy are given.", "The remaining notes are on the crystal's structure and ground state.", "The gap in r²SCAN is typically 20 to 30% too narrow, by our tests."], "values": {"infrared_active_lines": 27, "strongest_line_cm-1": 1007, "its_intensity_km_per_mol": 7087, "total_intensity_km_per_mol": 20667, "highest_polar_longitudinal_frequency_cm-1": 1239, "lines": [{"frequency_cm-1": 73, "symmetry": "Eg", "relative_intensity": null, "raman_active": true, "kinetic_energy": "O 81%, Zr 16%", "motion": "turns PO₄ groups"}, {"frequency_cm-1": 84, "symmetry": "A2g", "relative_intensity": null, "raman_active": false, "kinetic_energy": "O 100%", "motion": "turns PO₄ groups"}, {"frequency_cm-1": 86, "symmetry": "Eu (⊥ c)", "relative_intensity": 0, "raman_active": false, "kinetic_energy": "O 51%, Na 42%"}, {"frequency_cm-1": 90, "symmetry": "Eu (⊥ c)", "relative_intensity": 0, "raman_active": false, "kinetic_energy": "Na 95%"}, {"frequency_cm-1": 96, "symmetry": "Eu (⊥ c)", "relative_intensity": 0, "raman_active": false, "kinetic_energy": "Na 52%, O 38%"}, {"frequency_cm-1": 111, "symmetry": "Eg", "relative_intensity": null, "raman_active": true, "kinetic_energy": "O 48%, Zr 30%, P 22%", "motion": "shifts PO₄ groups"}, {"frequency_cm-1": 126, "symmetry": "A2u (∥ c)", "relative_intensity": 0, "raman_active": false, "kinetic_energy": "O 100%", "motion": "turns PO₄ groups"}, {"frequency_cm-1": 131, "symmetry": "A1g", "relative_intensity": null, "raman_active": true, "kinetic_energy": "Zr 52%, O 38%"}, {"frequency_cm-1": 132, "symmetry": "A1u", "relative_intensity": null, "raman_active": false, "kinetic_energy": "O 65%, Zr 19%", "motion": "turns PO₄ groups"}, {"frequency_cm-1": 144, "symmetry": "A2g", "relative_intensity": null, "raman_active": false, "kinetic_energy": "O 44%, Zr 31%, P 26%", "motion": "shifts PO₄ groups"}, {"frequency_cm-1": 145, "symmetry": "Eg", "relative_intensity": null, "raman_active": true, "kinetic_energy": "O 66%, Zr 28%"}, {"frequency_cm-1": 153, "symmetry": "Eu (⊥ c)", "relative_intensity": 2, "raman_active": false, "kinetic_energy": "Zr 45%, O 36%, P 17%"}, {"frequency_cm-1": 155, "symmetry": "A2u (∥ c)", "relative_intensity": 2, "raman_active": false, "kinetic_energy": "O 64%, P 25%", "motion": "shifts PO₄ groups"}, {"frequency_cm-1": 159, "symmetry": "Eg", "relative_intensity": null, "raman_active": true, "kinetic_energy": "O 58%, P 24%, Zr 18%", "motion": "shifts PO₄ groups"}, {"frequency_cm-1": 187, "symmetry": "A1g", "relative_intensity": null, "raman_active": true, "kinetic_energy": "O 83%", "motion": "turns PO₄ groups"}, {"frequency_cm-1": 190, "symmetry": "A2g", "relative_intensity": null, "raman_active": false, "kinetic_energy": "O 84%"}, {"frequency_cm-1": 191, "symmetry": "A1u", "relative_intensity": null, "raman_active": false, "kinetic_energy": "Na 74%, O 22%"}, {"frequency_cm-1": 192, "symmetry": "Eu (⊥ c)", "relative_intensity": 0, "raman_active": false, "kinetic_energy": "O 92%", "motion": "turns PO₄ groups"}, {"frequency_cm-1": 196, "symmetry": "Eg", "relative_intensity": null, "raman_active": true, "kinetic_energy": "O 94%", "motion": "turns PO₄ groups"}, {"frequency_cm-1": 198, "symmetry": "A2u (∥ c)", "relative_intensity": 3, "raman_active": false, "kinetic_energy": "Na 71%, O 23%"}, {"frequency_cm-1": 228, "symmetry": "A2u (∥ c)", "relative_intensity": 0, "raman_active": false, "kinetic_energy": "O 64%, Na 19%, Zr 16%", "motion": "turns PO₄ groups"}, {"frequency_cm-1": 228, "symmetry": "A2g", "relative_intensity": null, "raman_active": false, "kinetic_energy": "Zr 62%, O 36%"}, {"frequency_cm-1": 230, "symmetry": "Eu (⊥ c)", "relative_intensity": 0, "raman_active": false, "kinetic_energy": "O 78%, Zr 16%", "motion": "turns PO₄ groups"}, {"frequency_cm-1": 241, "symmetry": "Eu (⊥ c)", "relative_intensity": 3, "raman_active": false, "kinetic_energy": "O 59%, Zr 38%"}, {"frequency_cm-1": 261, "symmetry": "Eg", "relative_intensity": null, "raman_active": true, "kinetic_energy": "O 67%, Zr 29%"}, {"frequency_cm-1": 264, "symmetry": "A1u", "relative_intensity": null, "raman_active": false, "kinetic_energy": "O 69%"}, {"frequency_cm-1": 288, "symmetry": "A1g", "relative_intensity": null, "raman_active": true, "kinetic_energy": "O 64%, Zr 32%"}, {"frequency_cm-1": 289, "symmetry": "Eu (⊥ c)", "relative_intensity": 5, "raman_active": false, "kinetic_energy": "O 84%", "motion": "shifts PO₄ groups"}, {"frequency_cm-1": 292, "symmetry": "Eg", "relative_intensity": null, "raman_active": true, "kinetic_energy": "O 51%, Zr 39%"}, {"frequency_cm-1": 299, "symmetry": "Eu (⊥ c)", "relative_intensity": 40, "raman_active": false, "kinetic_energy": "O 58%, Zr 36%"}, {"frequency_cm-1": 312, "symmetry": "A1u", "relative_intensity": null, "raman_active": false, "kinetic_energy": "Zr 48%, O 37%"}, {"frequency_cm-1": 312, "symmetry": "A2u (∥ c)", "relative_intensity": 21, "raman_active": false, "kinetic_energy": "O 65%, Zr 32%", "motion": "stretches Zr–O"}, {"frequency_cm-1": 320, "symmetry": "Eg", "relative_intensity": null, "raman_active": true, "kinetic_energy": "O 71%, Zr 22%", "motion": "stretches Zr–O"}, {"frequency_cm-1": 358, "symmetry": "A2g", "relative_intensity": null, "raman_active": false, "kinetic_energy": "O 81%, P 19%", "motion": "shifts PO₄ groups"}, {"frequency_cm-1": 376, "symmetry": "Eu (⊥ c)", "relative_intensity": 4, "raman_active": false, "kinetic_energy": "O 99%", "motion": "bends PO₄ groups"}, {"frequency_cm-1": 408, "symmetry": "Eg", "relative_intensity": null, "raman_active": true, "kinetic_energy": "O 94%", "motion": "bends PO₄ groups"}, {"frequency_cm-1": 415, "symmetry": "Eu (⊥ c)", "relative_intensity": 0, "raman_active": false, "kinetic_energy": "O 97%", "motion": "bends PO₄ groups"}, {"frequency_cm-1": 417, "symmetry": "A1g", "relative_intensity": null, "raman_active": true, "kinetic_energy": "O 96%", "motion": "bends PO₄ groups"}, {"frequency_cm-1": 422, "symmetry": "A1u", "relative_intensity": null, "raman_active": false, "kinetic_energy": "O 95%", "motion": "bends PO₄ groups"}, {"frequency_cm-1": 426, "symmetry": "A1g", "relative_intensity": null, "raman_active": true, "kinetic_energy": "O 97%", "motion": "bends PO₄ groups"}, {"frequency_cm-1": 432, "symmetry": "Eg", "relative_intensity": null, "raman_active": true, "kinetic_energy": "O 98%", "motion": "bends PO₄ groups"}, {"frequency_cm-1": 446, "symmetry": "A1u", "relative_intensity": null, "raman_active": false, "kinetic_energy": "O 88%", "motion": "bends PO₄ groups"}, {"frequency_cm-1": 548, "symmetry": "Eu (⊥ c)", "relative_intensity": 0, "raman_active": false, "kinetic_energy": "O 59%, P 39%", "motion": "bends PO₄ groups"}, {"frequency_cm-1": 553, "symmetry": "Eg", "relative_intensity": null, "raman_active": true, "kinetic_energy": "O 60%, P 40%", "motion": "bends PO₄ groups"}, {"frequency_cm-1": 555, "symmetry": "A2u (∥ c)", "relative_intensity": 0, "raman_active": false, "kinetic_energy": "O 55%, P 38%", "motion": "bends PO₄ groups"}, {"frequency_cm-1": 559, "symmetry": "A2g", "relative_intensity": null, "raman_active": false, "kinetic_energy": "O 60%, P 40%", "motion": "bends PO₄ groups"}, {"frequency_cm-1": 568, "symmetry": "Eu (⊥ c)", "relative_intensity": 0, "raman_active": false, "kinetic_energy": "O 59%, P 37%", "motion": "bends PO₄ groups"}, {"frequency_cm-1": 571, "symmetry": "A1u", "relative_intensity": null, "raman_active": false, "kinetic_energy": "O 60%, P 40%", "motion": "bends PO₄ groups"}, {"frequency_cm-1": 580, "symmetry": "Eg", "relative_intensity": null, "raman_active": true, "kinetic_energy": "O 65%, P 29%", "motion": "bends PO₄ groups"}, {"frequency_cm-1": 586, "symmetry": "A1g", "relative_intensity": null, "raman_active": true, "kinetic_energy": "O 61%, P 31%", "motion": "bends PO₄ groups"}, {"frequency_cm-1": 631, "symmetry": "A2u (∥ c)", "relative_intensity": 6, "raman_active": false, "kinetic_energy": "O 59%, P 40%", "motion": "bends PO₄ groups"}, {"frequency_cm-1": 635, "symmetry": "Eg", "relative_intensity": null, "raman_active": true, "kinetic_energy": "O 65%, P 32%", "motion": "bends PO₄ groups"}, {"frequency_cm-1": 651, "symmetry": "Eu (⊥ c)", "relative_intensity": 0, "raman_active": false, "kinetic_energy": "O 68%, P 27%", "motion": "bends PO₄ groups"}, {"frequency_cm-1": 665, "symmetry": "A2g", "relative_intensity": null, "raman_active": false, "kinetic_energy": "O 70%, P 24%", "motion": "bends PO₄ groups"}, {"frequency_cm-1": 1007, "symmetry": "Eu (⊥ c)", "relative_intensity": 100, "raman_active": false, "kinetic_energy": "O 61%, P 39%", "motion": "stretches P–O antisymmetrically"}, {"frequency_cm-1": 1013, "symmetry": "Eg", "relative_intensity": null, "raman_active": true, "kinetic_energy": "O 58%, P 42%", "motion": "stretches P–O antisymmetrically"}, {"frequency_cm-1": 1016, "symmetry": "Eu (⊥ c)", "relative_intensity": 0, "raman_active": false, "kinetic_energy": "O 65%, P 35%", "motion": "stretches P–O antisymmetrically"}, {"frequency_cm-1": 1016, "symmetry": "Eg", "relative_intensity": null, "raman_active": true, "kinetic_energy": "O 66%, P 33%", "motion": "stretches P–O antisymmetrically"}, {"frequency_cm-1": 1021, "symmetry": "A2u (∥ c)", "relative_intensity": 52, "raman_active": false, "kinetic_energy": "O 62%, P 38%", "motion": "stretches P–O antisymmetrically"}, {"frequency_cm-1": 1022, "symmetry": "Eu (⊥ c)", "relative_intensity": 40, "raman_active": false, "kinetic_energy": "O 63%, P 37%", "motion": "stretches P–O antisymmetrically"}, {"frequency_cm-1": 1022, "symmetry": "Eg", "relative_intensity": null, "raman_active": true, "kinetic_energy": "O 64%, P 36%", "motion": "stretches P–O antisymmetrically"}, {"frequency_cm-1": 1035, "symmetry": "A1g", "relative_intensity": null, "raman_active": true, "kinetic_energy": "O 60%, P 40%", "motion": "stretches P–O antisymmetrically"}, {"frequency_cm-1": 1045, "symmetry": "A2g", "relative_intensity": null, "raman_active": false, "kinetic_energy": "O 59%, P 40%", "motion": "stretches P–O antisymmetrically"}, {"frequency_cm-1": 1051, "symmetry": "A1u", "relative_intensity": null, "raman_active": false, "kinetic_energy": "O 98%", "motion": "stretches P–O symmetrically"}, {"frequency_cm-1": 1054, "symmetry": "Eg", "relative_intensity": null, "raman_active": true, "kinetic_energy": "O 94%", "motion": "stretches P–O"}, {"frequency_cm-1": 1055, "symmetry": "Eu (⊥ c)", "relative_intensity": 3, "raman_active": false, "kinetic_energy": "O 94%", "motion": "stretches P–O"}, {"frequency_cm-1": 1076, "symmetry": "A1g", "relative_intensity": null, "raman_active": true, "kinetic_energy": "O 100%", "motion": "stretches P–O symmetrically"}, {"frequency_cm-1": 1194, "symmetry": "A2u (∥ c)", "relative_intensity": 8, "raman_active": false, "kinetic_energy": "O 68%, P 32%", "motion": "stretches P–O antisymmetrically"}, {"frequency_cm-1": 1210, "symmetry": "A2g", "relative_intensity": null, "raman_active": false, "kinetic_energy": "O 66%, P 34%", "motion": "stretches P–O antisymmetrically"}, {"frequency_cm-1": 1210, "symmetry": "A1u", "relative_intensity": null, "raman_active": false, "kinetic_energy": "O 66%, P 33%", "motion": "stretches P–O antisymmetrically"}]}, "structure": {"cell": {"a": 8.857, "c": 22.667}, "sites": [["Na", "6b", 0, 0, 0], ["Zr", "12c", 0, 0, 0.1447], ["P", "18e", 0.2917, 0, 0.25], ["O", "36f", 0.0117, 0.1985, 0.1947], ["O", "36f", 0.0231, 0.1934, 0.9145]], "relaxed_in": "r²SCAN", "starting_structure": "a measured one from the Crystallography Open Database"}, "ground_state": {"method": "r²SCAN", "program": "dft", "energy_above_hull_meV_per_atom": 0, "magnetic_order": "none"}, "notes_on_the_results": {"notes": ["The Born charges, as means over directions and each element's atoms, are 1.17 for Na, 5.53 for Zr, 4.25 for P and −2.08 for O. A line's dipole needn't follow from the mean Born charges, since their principal values run from −3.96 to −1.05 for O."]}, "run_times": {"this_property": ["r²SCAN DFPT Γ-point phonons, permittivity and Born charges with their ground state (36 atoms, 25 k-points, further k-points of its own for the field's response): 77 s on 16 vCPUs (AMD EPYC)."]}}